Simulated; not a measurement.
{"formula": "C9H9BrO", "space_group": "P2_1/c", "property": "orbital make-up of the electronic states", "method": {"name": "r²SCAN+rVV10, with Löwdin's projections of the states", "program": "our DFT code", "known_error": "In our tests on 61 crystals, our DFT code and VASP agreed within 0.05 eV on a centre and 1 point on a share nine times in ten, but another choice of orbitals often changes a share by 10 to 60% of itself, and typically moves a centre by 0.1 eV, or by 0.3 for an early metal's d and 0.7 for a metal's p."}, "notes": ["Our DFT code projects the states on free atoms' orbitals, made orthogonal by Löwdin's method, and our own script averages over energy, so counts and shares are approximate.", "A shell's centre is the mean energy of the middle 80% of its filled states, over all its element's atoms, and its marks are the means around their 10% and 90% points. Its count includes its share of the bonds, so a formally empty shell has one too.", "What a shell has below the lowest energy that is counted, as in the 2s bands of N, O and F, is left out, so its count can be short.", "Energies are from the valence-band top, and states are counted down to −12 eV. A shell may have gaps between its marks, so its centre is a mean and needn't be a level. Weight in a distant band can pull a mark far out, and the centre too.", "The shares of the highest filled and the lowest empty state are means over any states that are degenerate with them. Those within 0.3 eV can differ, since a flatter band nearby can outweigh that state.", "The rest of the states lies in shells that aren't named, such as most elements' outer s, or in no orbital, as between the atoms.", "These states are calculated without spin–orbit coupling, which would split Br 4p.", "The remaining notes are on the crystal's structure and ground state.", "In a crystal of molecules, the gap in r²SCAN+rVV10 was typically 35 to 45% narrower than by G₀W₀ in our tests."], "structure": {"cell": {"a": 11.906, "b": 4.87, "c": 15.872, "beta": 120.76}, "sites": [["C", "4e", 0.1076, 0.0577, 0.1369], ["C", "4e", 0.1198, 0.717, 0.2691], ["C", "4e", 0.171, 0.5865, 0.7346], ["C", "4e", 0.201, 0.6035, 0.3616], ["C", "4e", 0.2287, 0.1377, 0.1326], ["C", "4e", 0.3013, 0.5057, 0.7921], ["C", "4e", 0.3318, 0.6813, 0.4179], ["C", "4e", 0.333, 0.2078, 0.2386], ["C", "4e", 0.3836, 0.6227, 0.883], ["H", "4e", 0.0191, 0.6496, 0.2245], ["H", "4e", 0.0402, 0.5739, 0.5763], ["H", "4e", 0.0544, 0.2417, 0.1367], ["H", "4e", 0.1635, 0.052, 0.8897], ["H", "4e", 0.2633, 0.5345, 0.6081], ["H", "4e", 0.3157, 0.0854, 0.7573], ["H", "4e", 0.3935, 0.587, 0.4891], ["H", "4e", 0.4859, 0.565, 0.9247], ["H", "4e", 0.4911, 0.1286, 0.7509], ["O", "4e", 0.4627, 0.1882, 0.2593], ["Br", "4e", 0.2005, 0.0681, 0.539]], "relaxed_in": "r²SCAN+rVV10", "starting_structure": "a measured one from the Crystallography Open Database"}, "values": {"filled_shells": {"C 2p": {"electrons_per_atom": 2.8, "centre_eV": -4.33, "lower_mark_eV": -8.6, "upper_mark_eV": -0.7}, "H 1s": {"electrons_per_atom": 0.6, "centre_eV": -5.27, "lower_mark_eV": -9.2, "upper_mark_eV": -2.1}, "O 2p": {"electrons_per_atom": 4.7, "centre_eV": -3.88, "lower_mark_eV": -8.4, "upper_mark_eV": -1.0}, "Br 4p": {"electrons_per_atom": 5.1, "centre_eV": -1.7, "lower_mark_eV": -4.5, "upper_mark_eV": -0.7}}, "shares_within_0.3_eV_of_the_valence_band_top_percent": {"C 2p": 78, "H 1s": 8, "O 2p": 7, "Br 4p": 6, "the rest": 2}, "shares_within_0.3_eV_of_the_conduction_band_bottom_percent": {"C 2p": 76, "Br 4p": 8, "H 1s": 4, "the rest": 12}, "shares_of_the_highest_filled_state_percent": {"C 2p": 78, "Br 4p": 7, "H 1s": 7, "O 2p": 6, "the rest": 1}, "shares_of_the_lowest_empty_state_percent": {"C 2p": 76, "Br 4p": 8, "H 1s": 4, "the rest": 12}}, "ground_state": {"method": "r²SCAN+rVV10", "program": "our DFT code", "energy_above_hull_meV_per_atom": 163, "magnetic_order": "none"}, "notes_on_the_results": {"notes": ["The remaining notes are on the crystal's structure and ground state.", "Its volume ends 7% smaller than in the measured structure from which it began. The calculation leaves out thermal and zero-point expansion."]}, "run_times": {"this_property": ["Our DFT code, r²SCAN+rVV10 single point with density of states (80 atoms, 45 k-points, 240-point k-mesh for the density of states): 98 s on 16 vCPUs (AMD EPYC)."]}}